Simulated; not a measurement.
{"formula": "CuScS2", "space_group": "P3m1", "property": "point defect", "of": {"defect": "interstitial H"}, "method": {"name": "DD-RSH-CAM supercell at one k-point, with the atoms held where r²SCAN left them after a search in PBEsol, and corrected for its size", "program": "VASP 6.6.1, with our DFT code for the band gap and the permittivities, and pydefect 0.10.1 for the correction", "known_error": "Hydrogen's levels were 0.13 eV from measured ones on average in eight semiconductors."}, "notes": ["Charges from +1 to −1 were calculated, in a supercell of 48 atoms whose images lie 9.6 Å apart. There, at one mean-value k-point, away from Γ, VASP relaxed 13 defect structures with PBEsol, and then, with r²SCAN, the best at each charge that the defect held. A relaxation stops, often at its first step in the second functional, once it is predicted to gain under 4 meV more in the first or 8 meV in the second, and that gain is counted. One that runs out of steps may have up to 50 meV left. The size correction (after Kumagai and Oba) uses a static permittivity of 12 to 21 by axis.", "Only its likeliest places were calculated, so a lower one may have been missed. Only the nearest neighbours are listed, so longer bonds may be left out.", "The remaining notes are on the crystal's structure and ground state.", "r²SCAN puts Cu's and Ag's filled d levels too high, so such a compound's gap is typically 0.6 to 1.1 eV too narrow, and can close."], "values": {"host_band_gap_eV": 2.27, "stable_charges": [1, -1], "transition_levels": [{"charges": "+1/-1", "above_valence_band_eV": 1.38, "below_conduction_band_eV": 0.89}]}, "structure": {"cell": {"a": 3.735, "c": 5.997}, "sites": [["Cu", "1a", 0, 0, 0], ["Sc", "1b", "1/3", "2/3", 0.3989], ["S", "1a", 0, 0, 0.6232], ["S", "1c", "2/3", "1/3", 0.1401]], "relaxed_in": "r²SCAN", "starting_structure": "a measured one from the Crystallography Open Database"}, "ground_state": {"method": "r²SCAN", "program": "our DFT code", "energy_above_hull_meV_per_atom": 0, "magnetic_order": "none"}, "notes_on_the_results": {"notes": ["VASP then ran DD-RSH-CAM on three of the defect's structures and on the perfect cell, with the atoms held. Those are the states that were stable in r²SCAN or might become so, and the hybrid hasn't tested any other charge. The valence-band top is the perfect cell's highest level, moved by r²SCAN's step from its k-point to the true top, and the gap of 2.3 eV is DD-RSH-CAM's by our DFT code. DD-RSH-CAM's share of exact exchange falls from 100% at short range to 11% at long range, which is the inverse of the crystal's electronic permittivity, and is half way between at 0.4 Å. In our tests DD-RSH-CAM gives Cu₂O its measured gap, but makes those of CuCl, CuBr and CuI 0.5 to 0.8 eV too wide.", "As the Fermi level rises through the gap, the defect's charge goes from +1 to −1. (+1/−1) lies 1.38 eV above the valence-band top and 0.89 eV below the conduction-band bottom. It takes more than one electron at once (negative U), and there the charge 0 lies 0.63 eV higher.", "Counting from the valence-band top, the study from r²SCAN's energies, in HSE06's gap of 1.9 eV, has (+1/−1) at 1.14 eV. That puts (+1/−1) 0.76 eV below HSE06's conduction-band bottom.", "At a charge of +1, it has 1 S at 1.39 Å. At a charge of −1, it has 3 Sc at 2.00 Å."]}, "run_times": {"this_property": ["Our DFT code, r²SCAN DFPT permittivity and Born charges with their ground state (4 atoms, 243 k-points, further k-points of its own for the field's response): 18 s on 4 vCPUs (AMD EPYC).", "Our DFT code, RPA@r²SCAN dielectric matrix at one q-point with its ground state (4 atoms, 9 k-points, 650 empty bands, 150 eV screening cutoff): 8 s on 4 vCPUs (AMD EPYC).", "Our DFT code, DD-RSH-CAM single point (4 atoms, 243 k-points): 18 s on 16 vCPUs (AMD EPYC).", "Our DFT code, DD-RSH-CAM's screened stand-in single point with band energies (4 atoms, 243 k-points, bands at 2 k-points): 53 s on 16 vCPUs (AMD EPYC).", "Our DFT code, r²SCAN single point (4 atoms, 144 k-points): 5 s on 4 vCPUs (AMD EPYC).", "Our DFT code, HSE06 single point with band energies (4 atoms, 243 k-points, bands at 2 k-points): 26 s on 16 vCPUs (AMD EPYC).", "Our DFT code, r²SCAN single point with band energies (4 atoms, 288 k-points, bands at 4 k-points): 6 s on 4 vCPUs (AMD EPYC).", "Our DFT code, r²SCAN DFPT Γ-point phonons, permittivity and Born charges with their ground state (4 atoms, 243 k-points, further k-points of its own for the field's response): 38 s on 4 vCPUs (AMD EPYC).", "pydefect, finite-size charge corrections, 18 runs: 2 to 3 s each on 4 vCPUs, summing to 45 s.", "Its runs, timed or not, include those on the perfect crystal, and the semilocal search for the defect's structures."]}}